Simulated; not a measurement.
{"fragment": "SiH3N(CH3)2", "formula": "SiC2H9N", "covered_by": "Nb*, 26 in the cell, or 16.9 a nm²", "face": "NbSi₂(10-12)", "about": "Part of a network of reactions for the thermal atomic layer deposition of NbSi2 on itself. The slab was cut from the crystal at rev-vdW-DF2's lattice (a = 4.810, c = 6.607 Å), and is 7.6 Å thick, with its lowest 52% of atoms held and Si outermost. In rev-vdW-DF2 it had the lowest surface energy, by only 1 to 3%, of 24 endings of 6 low-index faces that aren't polar, each in its smallest cell, at chemical potentials midway between those of the film's equilibria with its two neighbouring solids. In rev-vdW-DF2's tests of this slab with Cl, CO and an adatom, a finer k-mesh than the energies' moved an energy of adsorption by up to 0.006 eV (0.5%), a wider cell (where the site was the same) by 0.01 eV (1.0%), and more held layers by 0.03 eV (2.5%), where the percentages are of those energies' mean size.", "method": "Plane-wave PAW DFT in our DFT code. rev-vdW-DF2 made the structures and vibrations, from starts that learned potentials proposed, and r²SCAN+rVV10, optB88-vdW and RPBE are single points on those structures. optB88-vdW is close kin to rev-vdW-DF2, so their agreement shows little. RPBE has no dispersion, so it binds large fragments too weakly, to the slab and to each other. A star marks what is adsorbed. Energies are electronic, with no zero-point energy unless they say so. PET-MAD ran with D3 dispersion. The slab is Nb27Si60, with its lowest 45 atoms held, in a cell of 1.53 nm² by 27.5 Å, with a dipole correction. Its k-mesh is 2×2 shifted for structures and 3×3 shifted for energies, which are extrapolated from a Gaussian smearing of 0.2 eV. Each energy had a search for lower electronic states. rev-vdW-DF2's also tested for a magnet, and the other methods have spin only where it found one. In a bond or a structure the slab's atoms are marked (s) and the layer's (l), and z is from the slab's highest atom under the layer alone. Atoms count as bonded within 1.22 times the sum of their covalent radii plus 0.1 Å, and hollows of different stacking aren't told apart. Wavenumbers are with the slab held still, so by the reduced mass the stretch of a bond to one of its atoms is too low, by up to about half where that atom is much the lighter. The layer is held still too, so the stretch of a heavy atom's bond to one of its light atoms can be several times too low. The layer serves as the surface. Its atoms stay near their places in the lowest arrangement found in which all touch the slab, and none of the slab's moves by over about 1.8 Å. Each energy is taken against that layer alone. Whatever the equation names is added to the whole layer. Whether such a layer would form, or last at a process's temperature, isn't tested here.", "the_layer_alone_in_rev-vdW-DF2": {"copies_by_their_bonds": {"Nb to 1 Si": 9, "Nb to 1 Nb and 2 Si": 4, "Nb to 2 Nb and 5 Si": 3, "Nb to 1 Nb and 3 Si": 3, "Nb to 3 Nb and 4 Si": 3, "Nb to 2 Nb and 3 Si": 2, "Nb to 1 Nb and 1 Si": 1, "Nb to 2 Nb and 4 Si": 1}, "contacts_of_bonding_length_between_copies": {"Nb–Nb": 82}, "it_rebuilds_the_face": "It moves atoms of the slab by up to about 1.8 Å."}, "known_errors": ["Against 9 binding energies of H, O and small molecules on Ru, Rh and Ir, derived from measurements, the mean absolute error was 0.33 eV (29% of the mean size) in rev-vdW-DF2, 0.49 (43%) in r²SCAN+rVV10, 0.33 (29%) in optB88-vdW and 0.29 (25%) in RPBE. In rev-vdW-DF2, all of them were too strong. RPBE's error is mostly that of NH₃ and two alkanes, which it binds too weakly or not at all. In rev-vdW-DF2, 7 differences between them of over 0.2 eV (0.61 on average) were 25% off, and 100% had the right sign. So rev-vdW-DF2 missed our pass mark (0.2 eV and 25%, with differences under 50% off and 85% right in sign). Trends between faces are barely tested. No measured case had a halogen, a precursor or a large ligand, or was on Mo or a compound.", "That check is of clean faces. Among spectators only two values were checked, water's binding among O on Ru and CO's barrier to burning among O on Rh (with 0.44 of a layer, against the measured 0.5), and the mean absolute error was 0.18 eV (20% of the mean size) in rev-vdW-DF2, 0.33 (37%) in r²SCAN+rVV10, 0.18 (21%) in optB88-vdW and 0.27 (30%) in RPBE. These are too few for a pass.", "A lower arrangement may exist. A fragment that is no step's reactant has seldom had such a start.", "Of 161 random states and tops on covered faces, a search twice as long from another seed found one lower by over 0.1 eV for 29 (18%), by 1.12 eV at most, and only a higher one for 25. It found one for 1 of the 2 that had none.", "In 14 random cases with no spin in the narrower cells, VASP's r²SCAN+rVV10 gave the saddles' heights over their two ends within 0.008 eV of this program's on average (1.0% of their mean size), and 0.04 eV at worst."], "search": "The learned potential PET-MAD relaxed 112 starts, and then 64 changes to the lowest. The starts brought the free molecule down onto the layer, and as that could bond its centre to the surface, 48 more were docked. Another learned potential relaxed the lowest again, with more starts. DFT relaxed 3 of the proposed structures.", "reaction": "SiH3N(CH3)2(g) → SiH3N(CH3)2*", "its_energy_eV": {"covered": {"rev-vdW-DF2": -3.18, "r²SCAN+rVV10": -3.51, "optB88-vdW": -3.12, "RPBE": -2.17, "range": "1.34 eV, 45% of their mean size (0.39 eV without RPBE)", "signs": "agree"}}, "in_rev-vdW-DF2": {"bonded": "N to 1 Nb; Si to 4 Nb; H to 1 Nb (×2)", "bonds_to_the_slab_Å": {"N5–Nb(l)": [2.28], "Si10–Nb(l)": [2.61, 2.62, 2.89, 3.27], "H12–Nb(l)": [1.94], "H13–Nb(l)": [1.92]}, "own_bonds_Å": {"C1–N5": 1.48, "N5–C6": 1.48, "N5–Si10": 1.86, "Si10–H11": 1.51, "Si10–H12": 1.68, "Si10–H13": 1.7}, "bader_charge_e": -0.92, "bader_charges_e": {"C1": 0.29, "N5": -1.38, "C6": 0.28, "Si10": 1.7}, "work_function_eV": {"the_layer_alone": 4.13, "with_it": 3.86}, "wavenumbers_cm-1": "80 109 127 177 183 231 234 299 330 359 414 521 534 616 698 738 893 1016 1076 1101 1128 1137 1208 1263 1372 1383 1408 1416 1427 1432 1443 1447 2049 2892 2896 2960 2963 3021 3028", "structure_Å": "C1 0.00 0.00 5.39; H2 -0.56 0.91 5.16; H3 0.53 0.14 6.35; H4 -0.71 -0.84 5.51; N5 0.96 -0.31 4.31; C6 1.67 -1.56 4.64; H7 0.95 -2.39 4.75; H8 2.22 -1.45 5.59; H9 2.38 -1.82 3.85; Si10 2.08 1.09 3.80; H11 2.95 1.35 5.01; H12 0.94 2.27 4.17; H13 3.21 0.08 3.06; Nb(l) 0.05 -0.22 2.22; Nb(l) 2.69 0.64 1.30; Nb(l) 3.45 3.53 2.11; Nb(l) 0.73 2.76 2.31"}, "notes": ["So that value says nothing of the layer's effect, and isn't given."], "doubts": ["Some of these results are doubtful; see the notes after them."], "notes_on_the_results": {"doubts": ["SiH3N(CH3)2* moves distant atoms of the slab or the layer by up to 1.44 Å, so its energy may include a change of the face itself.", "In rev-vdW-DF2 2 of 3 starts of SiH3N(CH3)2* didn't stay as they were. The lowest of those became SiH2N(CH3)2* + H*, 0.58 eV below the given state, which may be short-lived.", "On PET-MAD 74 of 112 starts of SiH3N(CH3)2* broke up, so it may split as it lands. Its state is only the lowest that stayed whole.", "The layer itself may not last. In rev-vdW-DF2 a structure of it in which one of the slab's atoms left its site lay 1.15 eV lower, and was set aside."]}, "run_times": ["a search for a fragment's layers with the learned potential PET-MAD (117 atoms): 2,998 s on 16 vCPUs (AMD EPYC).", "anneals by molecular dynamics, and relaxations with a learned potential, and not DFT (113 atoms): 100 s on one shared H100.", "relaxations with a learned potential, and not DFT, 2 runs (113 to 126 atoms): 2 to 37 s each on one shared H100.", "rev-vdW-DF2 relaxation of a slab in our DFT code, 8 runs (113 to 126 atoms): 168 to 668 s each on 16 vCPUs (AMD EPYC, Intel Xeon).", "rev-vdW-DF2 single point on a slab in our DFT code, with a search for lower electronic states, 6 runs (113 to 126 atoms): 34 to 1,297 s each on 16 vCPUs (AMD EPYC, Intel Xeon).", "a search for a fragment's poses with the learned potential PET-MAD (126 atoms): 2,505 s on 16 vCPUs (Intel Xeon).", "r²SCAN+rVV10 single point on a slab in our DFT code, with a search for lower electronic states, 3 runs (113 to 126 atoms): 286 to 530 s each on 16 vCPUs (AMD EPYC, Intel Xeon).", "optB88-vdW single point on a slab in our DFT code, with a search for lower electronic states, 3 runs (113 to 126 atoms): 152 to 182 s each on 16 vCPUs (Intel Xeon).", "RPBE single point on a slab in our DFT code, with a search for lower electronic states, 3 runs (113 to 126 atoms): 57 to 134 s each on 16 vCPUs (AMD EPYC, Intel Xeon).", "rev-vdW-DF2 force constants of an adsorbate by finite differences in our DFT code, 3 runs (126 atoms): 702 to 1,537 s each on 16 vCPUs (AMD EPYC, Intel Xeon)."]}